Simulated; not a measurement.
{"formula": "Hf2CoPd", "space_group": "C2/m", "property": "plasma frequency and Fermi velocity", "method": {"name": "r²SCAN", "program": "The DFT code and BoltzTraP2 26.3.1", "known_error": "In our tests on 28 metals, its plasma frequencies missed the measured ones by 13% in the median and were mostly too high, most of all in the magnets Fe and FeSn, at 1.7 and 2.6 times the measured."}, "notes": ["BoltzTraP2 interpolated the bands from 3162 irreducible k-points. The sums over the Fermi surface are at 300 K, without spin–orbit coupling. The plasma frequency is Drude's, unscreened. All electrons are taken to have one mean free path λ, which isn't calculated. Correlations that make electrons heavier are left out.", "These are the figures of the magnetic order that is given, and can change much with that order.", "The remaining notes are on the crystal's structure and ground state.", "r²SCAN puts the magnetic metals Cr, Fe and Co too low in energy beside many of their compounds, so one that has been made can seem unstable, most of all where that element is among its competing phases.", "r²SCAN can give a metal moments that are too large, or that the real one lacks, and can choose the wrong order."], "structure": {"cell": {"a": 13.02, "b": 3.167, "c": 8.647, "beta": 130.12}, "sites": [["Hf", "4i", 0.1332, 0, 0.2408], ["Hf", "4i", 0.1485, 0, 0.7891], ["Co", "4i", 0.4124, 0, 0.0367], ["Pd", "4i", 0.4097, 0, 0.5387]], "relaxed_in": "r²SCAN", "starting_structure": "a calculated one from the Open Quantum Materials Database"}, "values": {"plasma_frequency_eV": 2.47, "rms_fermi_velocity_1e5_m_per_s": 3.04, "resistivity_times_mean_free_path_1e-16_ohm_m2": 26.3, "lowest_plasma_frequency_eV": 2.2, "highest_plasma_frequency_eV": 2.72, "resistivity_times_mean_free_path_along_best_axis_1e-16_ohm_m2": 22.0, "resistivity_times_mean_free_path_along_worst_axis_1e-16_ohm_m2": 33.8}, "ground_state": {"method": "r²SCAN", "program": "dft", "energy_above_hull_meV_per_atom": 18, "magnetic_order": "antiferromagnetic"}, "notes_on_the_results": {"notes": ["The plasma frequency is 2.72 eV along b, 2.48 at 14° from the normal to the ab plane and 2.20 at 14° from a, with a root mean square of 2.47. On their own k-mesh, these sums have 0.43 states per eV and atom at the Fermi level.", "The resistivity times λ is 22.0 × 10⁻¹⁶ Ω m² along b, 25.7 at 3° from the normal to the ab plane and 33.8 at 3° from a, with a harmonic mean of 26.3."]}, "run_times": {"this_property": ["r²SCAN single point with band energies, 12 runs (8 atoms, 648 k-points, spin-polarised): from 74 s (bands at 157 k-points) to 1.8 min (bands at 633 k-points) on 16 vCPUs, summing to 17 min.", "BoltzTraP2, band interpolation and Boltzmann transport, 4 runs (8 atoms, 8 bands): from 4 s (157 irreducible k-points) to 46 s (3,162 irreducible k-points) on 4 vCPUs (AMD EPYC), summing to 62 s.", "Together these used 4.7 vCPU-hours."]}}